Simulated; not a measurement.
{"formula": "BaZnSi3O8", "space_group": "P-1", "property": "Seebeck coefficient against doping and temperature", "of": {"carriers": "holes"}, "method": {"name": "Boltzmann equation at a constant relaxation time, on HSE06's bands with spin–orbit coupling, as our own script fitted them to its levels and r²SCAN's", "program": "The DFT code and BoltzTraP2 26.3.1", "known_error": "In our only tests with gaps over 1 eV in r²SCAN, on three oxides and TiCoSb, whose gaps reach 2.2 eV, it fell short of all 14 measured coefficients, typically by a third."}, "notes": ["BoltzTraP2 interpolated the bands from 131 k-points that symmetry leaves distinct, and misses further points near the edges by about 1 meV.", "Each mass is that of one parabolic band with as many holes and the same conductivity or Seebeck coefficient.", "The values without an axis are for grains of all orientations side by side. In so low a symmetry the axes are the conductivity's principal ones, which are found anew at each doping and temperature.", "While one sign of carrier conducts, the coefficient depends on how the relaxation time changes with energy, and not on its length. The second set of values has scattering in proportion to the density of states, which in doped crystals missed measurements by more, nearly always falling short, and sometimes had the wrong sign.", "Doping only moves the Fermi level in the static crystal's bands, which is crude at 10²¹ per cm³. Phonon drag and polarons are left out, and whether the crystal can be so doped or so heated isn't calculated.", "The remaining notes are on the crystal's structure and ground state.", "The gap in r²SCAN is typically 20 to 30% too narrow, by our tests."], "caution": "Some of these results are doubtful; see the notes after them.", "values": {"net_doping_per_cm3": [1e+18, 1e+19, 1e+20, 1e+21], "seebeck_coefficient_microvolt_per_K": {"300 K": [750, 552, 354, 159], "600 K": [806, 608, 409, 211], "900 K": [832, 634, 435, 236]}, "seebeck_coefficient_with_scattering_by_density_of_states_microvolt_per_K": {"300 K": [711, 513, 316, 128], "600 K": [803, 605, 407, 215], "900 K": [845, 646, 448, 252]}, "seebeck_coefficient_by_axis_microvolt_per_K": {"best conducting": {"300 K": [751, 553, 354, 157], "600 K": [798, 599, 400, 200], "900 K": [820, 621, 422, 222]}, "second": {"300 K": [721, 522, 325, 136], "600 K": [821, 623, 426, 241], "900 K": [865, 667, 469, 272]}, "third": {"300 K": [834, 636, 439, 249], "600 K": [859, 660, 461, 250], "900 K": [867, 669, 470, 270]}}, "conductivity_over_relaxation_time_1e18_per_ohm_m_s": {"300 K": [0.0025, 0.025, 0.24, 2.1], "600 K": [0.0014, 0.014, 0.14, 1.3], "900 K": [0.0011, 0.011, 0.1, 0.98]}, "conductivity_over_relaxation_time_by_axis_1e18_per_ohm_m_s": {"best conducting": {"300 K": [0.0059, 0.059, 0.58, 5.1], "600 K": [0.0033, 0.033, 0.33, 3.0], "900 K": [0.0023, 0.023, 0.23, 2.1]}, "second": {"300 K": [0.0012, 0.012, 0.12, 0.88], "600 K": [0.00064, 0.0064, 0.064, 0.59], "900 K": [0.00053, 0.0053, 0.053, 0.52]}, "third": {"300 K": [0.00032, 0.0032, 0.032, 0.33], "600 K": [0.00035, 0.0035, 0.035, 0.34], "900 K": [0.00031, 0.0031, 0.031, 0.3]}}, "fermi_level_below_the_valence_band_top_eV": {"300 K": [-0.18, -0.12, -0.06, 0.01], "600 K": [-0.41, -0.29, -0.17, -0.04], "900 K": [-0.65, -0.47, -0.29, -0.1]}, "conductivity_mass_in_electron_masses": {"300 K": [11, 11, 12, 13], "600 K": [20, 20, 20, 22], "900 K": [27, 27, 27, 29]}, "seebeck_mass_in_electron_masses": {"300 K": [7.3, 7.3, 7.2, 6.6], "600 K": [5.6, 5.6, 5.6, 5.3], "900 K": [4.6, 4.6, 4.6, 4.3]}, "highest_power_factor_over_relaxation_time_1e10_W_per_m_K2_s": {"300 K": 5.5, "600 K": 5.8, "900 K": 5.5}, "doping_at_that_power_factor_per_cm3": {"300 K": 7e+20, "600 K": 1e+21, "900 K": 1e+21}, "seebeck_coefficient_at_that_power_factor_microvolt_per_K": {"300 K": 187, "600 K": 211, "900 K": 236}, "gap_of_these_bands_eV": 6.03}, "structure": {"cell": {"a": 7.306, "b": 7.583, "c": 8.189, "alpha": 113.33, "beta": 103.96, "gamma": 102.53}, "sites": [["Ba", "2i", 0.1301, 0.2878, 0.2592], ["Zn", "2i", 0.2136, 0.8201, 0.2044], ["Si", "2i", 0.2491, 0.1846, 0.8364], ["Si", "2i", 0.3314, 0.5842, 0.8291], ["Si", "2i", 0.366, 0.8063, 0.5907], ["O", "2i", 0.0424, 0.1288, 0.8703], ["O", "2i", 0.1993, 0.6743, 0.9442], ["O", "2i", 0.2553, 0.6948, 0.3632], ["O", "2i", 0.2701, 0.3357, 0.7408], ["O", "2i", 0.2688, 0.9724, 0.6996], ["O", "2i", 0.29, 0.6122, 0.6365], ["O", "2i", 0.3942, 0.1037, 0.3266], ["O", "2i", 0.4261, 0.3061, 0.0499]], "relaxed_in": "r²SCAN", "starting_structure": "a guess, made by putting other elements into another crystal's structure, and relaxing or resizing it with learned potentials"}, "ground_state": {"method": "r²SCAN", "program": "dft", "energy_above_hull_meV_per_atom": 0, "magnetic_order": "none"}, "notes_on_the_results": {"notes": ["The holes are so heavy that they may hop rather than move in bands, which the calculation assumes.", "The bands are r²SCAN's, corrected by a fit to HSE06's own levels at 37 k-points. Near the edges the fit misses a point that is left out of it by about 3 meV, on average.", "The bands have a gap of 6.03 eV, against a gap of 4.81 eV in r²SCAN with spin–orbit coupling.", "Within 0.3 eV of their top, the valence bands have maxima at the zone-boundary point k = (0, 0.5, −0.5) (one valley) and at Γ (one valley, 0.06 eV lower). Here k is in the reciprocal axes of the conventional cell. Valleys with a barrier of under 15 meV between them count as one.", "The highest power factor is sought among the dopings of 10¹⁷ to 10²¹ per cm³ that give the coefficient the carriers' own sign, and leave the Fermi level within 0.5 eV of the gap. At 600 and 900 K it is still rising at one of those limits."]}, "run_times": {"this_property": ["r²SCAN+SOC single point with band energies, 4 runs (26 atoms, 36 k-points): from 14 s (bands at 7 k-points) to 2.1 min (bands at 94 k-points) on 16 vCPUs, summing to 3.2 min.", "Gaussian-process model of a hybrid's correction to the bands, 3 runs: 1 to 3 s each on 4 vCPUs (Intel Xeon), summing to 6 s.", "HSE06+SOC single point with band energies, 3 runs (26 atoms, 12 k-points, light settings): from 57 s (bands at 9 k-points) to 2.8 min (bands at 12 k-points) on 32 vCPUs, summing to 4.8 min.", "BoltzTraP2, band interpolation and Boltzmann transport (26 atoms, 14 bands, 131 irreducible k-points): 10 s on 4 vCPUs (Intel Xeon).", "BoltzTraP2, band interpolation and search for valleys (26 atoms, 14 bands, 131 irreducible k-points): 5 s on 4 vCPUs (Intel Xeon).", "Together these used 3.4 vCPU-hours."]}}